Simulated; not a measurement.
{"formula": "Na2Gd2MgSi4O12F2", "space_group": "P2_1/c", "property": "Raman spectrum", "method": {"name": "harmonic modes at Γ, from force constants by displacements in r²SCAN, and Raman tensors by perturbation theory in PBEsol, with Placzek's formula for a powder's areas at 532 nm and 300 K, off resonance", "program": "The DFT code, with our own scripts for the modes, their symmetries and their areas", "known_error": "In our tests on 11 magnets with a gap, ten of them with a U, half of 62 measured Raman lines were met within 1.2%, and nine in ten within 3.8%."}, "notes": ["Strongest means of largest area. Widths aren't calculated, and a narrow line may stand taller.", "At third order the DFT code takes a magnet only in a GGA without a U, whose gap is usually far too narrow, and the response may then be several times too large. So the lines' areas, the permittivity and any longitudinal frequency are unsettled, and nothing that rests on them counts as a value.", "Only a few kinds of bond are examined in naming a mode's motion, so it may also stretch others.", "Scattering by magnons is left out.", "The remaining notes are on the crystal's structure and ground state.", "The gap in r²SCAN is typically 20 to 30% too narrow, by our tests.", "r²SCAN can choose the wrong magnetic order, or give one to a crystal that really has none."], "caution": "The crystal's structure or ground state is in some doubt; see the notes after the results.", "structure": {"cell": {"a": 5.164, "b": 7.498, "c": 14.364, "beta": 90.23}, "sites": [["Na", "4e", 0.5009, 0.0392, 0.7886], ["Gd", "4e", 0.4855, 0.2291, 0.5428], ["Mg", "2a", 0, 0, 0], ["Si", "4e", 0.0241, 0.7402, 0.814], ["Si", "4e", 0.0373, 0.6291, 0.1148], ["O", "4e", 0.1398, 0.5409, 0.8466], ["O", "4e", 0.1383, 0.238, 0.9463], ["O", "4e", 0.1465, 0.7284, 0.2098], ["O", "4e", 0.1652, 0.6257, 0.3856], ["O", "4e", 0.2856, 0.2426, 0.6865], ["O", "4e", 0.2869, 0.5566, 0.0585], ["F", "4e", 0.3371, 0.5388, 0.5615]], "relaxed_in": "r²SCAN", "starting_structure": "a measured one from the Crystallography Open Database"}, "values": {"lines_allowed_by_symmetry": 66, "strongest_line_cm-1": null, "strongest_line_percent_of_area": null, "strongest_line_efficiency_1e-9_per_cm_per_sr": null, "total_efficiency_1e-9_per_cm_per_sr": null, "lines": [{"frequency_cm-1": 75, "symmetry": "Ag", "area_percent_of_strongest": null, "kinetic_energy_and_motion": "Na 53%, Gd 28%"}, {"frequency_cm-1": 83, "symmetry": "Bg", "area_percent_of_strongest": null, "kinetic_energy_and_motion": "O 48%, Na 28%"}, {"frequency_cm-1": 93, "symmetry": "Ag", "area_percent_of_strongest": null, "kinetic_energy_and_motion": "Gd 35%, Na 35%, O 26%"}, {"frequency_cm-1": 104, "symmetry": "Bg", "area_percent_of_strongest": null, "kinetic_energy_and_motion": "Na 46%, Gd 45%"}, {"frequency_cm-1": 108, "symmetry": "Ag", "area_percent_of_strongest": null, "kinetic_energy_and_motion": "Gd 53%, O 25%"}, {"frequency_cm-1": 115, "symmetry": "Bg", "area_percent_of_strongest": null, "kinetic_energy_and_motion": "Gd 76%"}, {"frequency_cm-1": 125, "symmetry": "Ag", "area_percent_of_strongest": null, "kinetic_energy_and_motion": "O 46%, Gd 39%"}, {"frequency_cm-1": 127, "symmetry": "Bg", "area_percent_of_strongest": null, "kinetic_energy_and_motion": "Na 35%, O 30%, Gd 28%"}, {"frequency_cm-1": 136, "symmetry": "Bg", "area_percent_of_strongest": null, "kinetic_energy_and_motion": "O 51%, Gd 23%"}, {"frequency_cm-1": 142, "symmetry": "Ag", "area_percent_of_strongest": null, "kinetic_energy_and_motion": "Na 69%, O 20%"}, {"frequency_cm-1": 148, "symmetry": "Ag", "area_percent_of_strongest": null, "kinetic_energy_and_motion": "Na 31%, O 31%, Gd 21%"}, {"frequency_cm-1": 157, "symmetry": "Bg", "area_percent_of_strongest": null, "kinetic_energy_and_motion": "Gd 55%, O 25%"}, {"frequency_cm-1": 161, "symmetry": "Bg", "area_percent_of_strongest": null, "kinetic_energy_and_motion": "Na 59%, O 22%"}, {"frequency_cm-1": 164, "symmetry": "Ag", "area_percent_of_strongest": null, "kinetic_energy_and_motion": "Gd 67%, O 19%"}, {"frequency_cm-1": 197, "symmetry": "Ag", "area_percent_of_strongest": null, "kinetic_energy_and_motion": "O 58%, Si 15%"}, {"frequency_cm-1": 198, "symmetry": "Bg", "area_percent_of_strongest": null, "kinetic_energy_and_motion": "O 63%, Si 17%"}, {"frequency_cm-1": 214, "symmetry": "Ag", "area_percent_of_strongest": null, "kinetic_energy_and_motion": "Na 61%, O 25%"}, {"frequency_cm-1": 217, "symmetry": "Bg", "area_percent_of_strongest": null, "kinetic_energy_and_motion": "O 63%, Si 27%"}, {"frequency_cm-1": 221, "symmetry": "Bg", "area_percent_of_strongest": null, "kinetic_energy_and_motion": "O 43%, F 27%, Na 15%"}, {"frequency_cm-1": 225, "symmetry": "Ag", "area_percent_of_strongest": null, "kinetic_energy_and_motion": "O 64%, Si 16%"}, {"frequency_cm-1": 228, "symmetry": "Ag", "area_percent_of_strongest": null, "kinetic_energy_and_motion": "F 45%, O 31%"}, {"frequency_cm-1": 234, "symmetry": "Bg", "area_percent_of_strongest": null, "kinetic_energy_and_motion": "Na 56%, F 18%"}, {"frequency_cm-1": 242, "symmetry": "Bg", "area_percent_of_strongest": null, "kinetic_energy_and_motion": "F 44%, O 32%, Si 21%"}, {"frequency_cm-1": 246, "symmetry": "Ag", "area_percent_of_strongest": null, "kinetic_energy_and_motion": "O 44%, Si 22%"}, {"frequency_cm-1": 264, "symmetry": "Ag", "area_percent_of_strongest": null, "kinetic_energy_and_motion": "O 62%, F 29%"}, {"frequency_cm-1": 282, "symmetry": "Bg", "area_percent_of_strongest": null, "kinetic_energy_and_motion": "O 67%"}, {"frequency_cm-1": 303, "symmetry": "Bg", "area_percent_of_strongest": null, "kinetic_energy_and_motion": "O 80%, Si 15%"}, {"frequency_cm-1": 304, "symmetry": "Ag", "area_percent_of_strongest": null, "kinetic_energy_and_motion": "O 81%"}, {"frequency_cm-1": 322, "symmetry": "Bg", "area_percent_of_strongest": null, "kinetic_energy_and_motion": "O 81%, F 16%"}, {"frequency_cm-1": 322, "symmetry": "Ag", "area_percent_of_strongest": null, "kinetic_energy_and_motion": "O 59%, F 34%"}, {"frequency_cm-1": 339, "symmetry": "Bg", "area_percent_of_strongest": null, "kinetic_energy_and_motion": "F 74%, O 18%"}, {"frequency_cm-1": 343, "symmetry": "Ag", "area_percent_of_strongest": null, "kinetic_energy_and_motion": "F 82%, O 16%"}, {"frequency_cm-1": 346, "symmetry": "Bg", "area_percent_of_strongest": null, "kinetic_energy_and_motion": "O 61%, F 20%"}, {"frequency_cm-1": 355, "symmetry": "Bg", "area_percent_of_strongest": null, "kinetic_energy_and_motion": "F 68%, O 24%"}, {"frequency_cm-1": 357, "symmetry": "Ag", "area_percent_of_strongest": null, "kinetic_energy_and_motion": "O 72%"}, {"frequency_cm-1": 366, "symmetry": "Ag", "area_percent_of_strongest": null, "kinetic_energy_and_motion": "F 47%, O 43%"}, {"frequency_cm-1": 397, "symmetry": "Ag", "area_percent_of_strongest": null, "kinetic_energy_and_motion": "O 88%"}, {"frequency_cm-1": 401, "symmetry": "Bg", "area_percent_of_strongest": null, "kinetic_energy_and_motion": "O 81%, Si 17%"}, {"frequency_cm-1": 413, "symmetry": "Ag", "area_percent_of_strongest": null, "kinetic_energy_and_motion": "O 66%, Si 29%"}, {"frequency_cm-1": 420, "symmetry": "Bg", "area_percent_of_strongest": null, "kinetic_energy_and_motion": "O 75%, Si 19%"}, {"frequency_cm-1": 422, "symmetry": "Ag", "area_percent_of_strongest": null, "kinetic_energy_and_motion": "O 86%"}, {"frequency_cm-1": 466, "symmetry": "Ag", "area_percent_of_strongest": null, "kinetic_energy_and_motion": "O 81%, Si 15%"}, {"frequency_cm-1": 475, "symmetry": "Bg", "area_percent_of_strongest": null, "kinetic_energy_and_motion": "O 75%, Si 17%"}, {"frequency_cm-1": 478, "symmetry": "Bg", "area_percent_of_strongest": null, "kinetic_energy_and_motion": "O 78%, Si 19%"}, {"frequency_cm-1": 479, "symmetry": "Ag", "area_percent_of_strongest": null, "kinetic_energy_and_motion": "O 67%, Si 28%"}, {"frequency_cm-1": 493, "symmetry": "Bg", "area_percent_of_strongest": null, "kinetic_energy_and_motion": "O 83%, Si 16%"}, {"frequency_cm-1": 529, "symmetry": "Ag", "area_percent_of_strongest": null, "kinetic_energy_and_motion": "O 78%, Si 20%"}, {"frequency_cm-1": 535, "symmetry": "Bg", "area_percent_of_strongest": null, "kinetic_energy_and_motion": "O 84%"}, {"frequency_cm-1": 552, "symmetry": "Ag", "area_percent_of_strongest": null, "kinetic_energy_and_motion": "O 80%, Si 19%"}, {"frequency_cm-1": 561, "symmetry": "Bg", "area_percent_of_strongest": null, "kinetic_energy_and_motion": "O 82%, Si 17%"}, {"frequency_cm-1": 650, "symmetry": "Ag", "area_percent_of_strongest": null, "kinetic_energy_and_motion": "O 69%, Si 31%"}, {"frequency_cm-1": 674, "symmetry": "Bg", "area_percent_of_strongest": null, "kinetic_energy_and_motion": "Si 54%, O 45%"}, {"frequency_cm-1": 716, "symmetry": "Bg", "area_percent_of_strongest": null, "kinetic_energy_and_motion": "O 60%, Si 39%"}, {"frequency_cm-1": 751, "symmetry": "Ag", "area_percent_of_strongest": null, "kinetic_energy_and_motion": "Si 74%, O 26%; stretches Si–O"}, {"frequency_cm-1": 888, "symmetry": "Ag", "area_percent_of_strongest": null, "kinetic_energy_and_motion": "O 81%, Si 19%; stretches Si–O"}, {"frequency_cm-1": 894, "symmetry": "Ag", "area_percent_of_strongest": null, "kinetic_energy_and_motion": "O 80%, Si 20%; stretches Si–O"}, {"frequency_cm-1": 908, "symmetry": "Bg", "area_percent_of_strongest": null, "kinetic_energy_and_motion": "O 66%, Si 34%; stretches Si–O"}, {"frequency_cm-1": 944, "symmetry": "Bg", "area_percent_of_strongest": null, "kinetic_energy_and_motion": "O 67%, Si 33%; stretches Si–O"}, {"frequency_cm-1": 956, "symmetry": "Ag", "area_percent_of_strongest": null, "kinetic_energy_and_motion": "O 60%, Si 40%; stretches Si–O"}, {"frequency_cm-1": 962, "symmetry": "Bg", "area_percent_of_strongest": null, "kinetic_energy_and_motion": "O 73%, Si 27%; stretches Si–O"}, {"frequency_cm-1": 974, "symmetry": "Bg", "area_percent_of_strongest": null, "kinetic_energy_and_motion": "O 68%, Si 32%; stretches Si–O"}, {"frequency_cm-1": 982, "symmetry": "Ag", "area_percent_of_strongest": null, "kinetic_energy_and_motion": "O 61%, Si 39%; stretches Si–O"}, {"frequency_cm-1": 1000, "symmetry": "Ag", "area_percent_of_strongest": null, "kinetic_energy_and_motion": "O 72%, Si 28%; stretches Si–O"}, {"frequency_cm-1": 1015, "symmetry": "Bg", "area_percent_of_strongest": null, "kinetic_energy_and_motion": "O 58%, Si 42%; stretches Si–O"}, {"frequency_cm-1": 1024, "symmetry": "Ag", "area_percent_of_strongest": null, "kinetic_energy_and_motion": "O 69%, Si 31%; stretches Si–O"}, {"frequency_cm-1": 1090, "symmetry": "Bg", "area_percent_of_strongest": null, "kinetic_energy_and_motion": "O 69%, Si 31%; stretches Si–O"}], "optical_modes_by_where_symmetry_allows_them": {"Raman": "33Ag + 33Bg", "infrared": "35Au + 34Bu"}, "mean_electronic_permittivity_in_PBEsol": null}, "ground_state": {"method": "r²SCAN", "program": "dft", "energy_above_hull_meV_per_atom": 0, "magnetic_order": "antiferromagnetic", "kind_of_order_is_decided_in_this_method": false}, "notes_on_the_results": {"notes": ["By the unsettled areas, the line of largest area, at 650 cm⁻¹ and of symmetry Ag, has an efficiency of 20.3 × 10⁻⁹ per cm and steradian, and 15% of the area of all the lines. Together, they have 133 × 10⁻⁹ per cm and steradian.", "In the vibration at 650 cm⁻¹, with the largest move of an atom taken as 0.1 Å, the first-order changes of length include +0.01 to +0.09 Å for Si–O (1.60 to 1.68 Å long, and changing most at 1.68), −0.03 to −0.02 Å for Gd–O (2.27 to 2.39 Å long, and changing most at 2.34) and −0.07 to −0.02 Å for Na–O (2.39 to 2.69 Å long, and changing most at 2.69).", "For the three strongest lines by the unsettled areas, the sites with at least 15% of the kinetic energy are: O1 (31%) and Si1 (20%) in the Ag line at 650 cm⁻¹; O5 (34%) and O1 (16%) in the Ag line at 357 cm⁻¹; O6 (37%) and Si2 (36%) in the Ag line at 956 cm⁻¹. An element's sites are numbered in the structure's order.", "A separate calculation of its harmonic spectrum, by frozen waves, found no imaginary mode at its own wavevectors.", "The remaining notes are on the crystal's structure and ground state.", "The magnetic order is undecided, since the lowest states are too close to rank with confidence."]}, "run_times": {"this_property": ["r²SCAN finite-difference Γ-point phonons with their ground state (46 atoms, 24 k-points, spin-polarised): 2.4 h on 16 vCPUs (Intel Xeon).", "PBEsol single point, 2 runs (46 atoms, spin-polarised): 26 s (24 k-points) and 69 s (72 k-points) on 16 vCPUs (Intel Xeon).", "PBEsol DFPT Raman tensors and χ⁽²⁾ with their ground state (46 atoms, 18 k-points, 32-point k-mesh for the field's response in a reduced basis, spin-polarised): 39 min on 32 vCPUs (Intel Xeon).", "PBEsol single point with band energies, 2 runs (46 atoms, 72 k-points, spin-polarised): 1.7 min (bands at 29 k-points) and 1.8 min (bands at 51 k-points) on 16 vCPUs (Intel Xeon).", "Together these used 60 vCPU-hours."]}}